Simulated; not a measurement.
{"formula": "C4H10Cl4S2Te", "space_group": "P2_1", "property": "effective masses", "method": {"name": "r²SCAN+rVV10 without spin–orbit coupling or phonons, as the bare bands' conductivity masses, averaged over each edge's carriers at 300 K", "program": "The DFT code and BoltzTraP2 26.3.1"}, "notes": ["A carrier's mass is the harmonic mean over directions.", "The distance to the next band is the least at one k-point, among the states within 0.1 eV of the edge.", "Spin–orbit coupling on its heavy atoms can change the masses markedly.", "Coordinates of k are in the reciprocal axes of the conventional cell.", "The remaining notes are on the crystal's structure and ground state.", "In a crystal of molecules, the gap in r²SCAN+rVV10 was typically 35 to 45% narrower than by G₀W₀ in our tests.", "With spin–orbit coupling a gap in r²SCAN+rVV10 is usually too narrow, so it needn't be nearer the real one than the gap without."], "caution": "Some of these results are doubtful; see the notes after them.", "structure": {"cell": {"a": 7.295, "b": 11.536, "c": 7.946, "beta": 116.32}, "sites": [["C", "2a", 0.0492, 0, 0.2597], ["C", "2a", 0.3227, 0.7367, 0.1637], ["C", "2a", 0.3915, 0.2149, 0.455], ["C", "2a", 0.4491, 0.0898, 0.4472], ["H", "2a", 0.0097, 0.588, 0.755], ["H", "2a", 0.0609, 0.4397, 0.731], ["H", "2a", 0.0784, 0.9767, 0.1408], ["H", "2a", 0.2285, 0.7805, 0.2188], ["H", "2a", 0.2333, 0.2338, 0.3572], ["H", "2a", 0.2898, 0.6441, 0.1492], ["H", "2a", 0.2954, 0.7738, 0.0284], ["H", "2a", 0.3983, 0.569, 0.4444], ["H", "2a", 0.4492, 0.0732, 0.3116], ["H", "2a", 0.4894, 0.2715, 0.4194], ["Te", "2a", 0.1882, 0.0974, 0.7456], ["S", "2a", 0.2815, 0.9827, 0.4733], ["S", "2a", 0.4142, 0.2661, 0.6792], ["Cl", "2a", 0.0597, 0.4503, 0.2326], ["Cl", "2a", 0.0952, 0.7137, 0.5122], ["Cl", "2a", 0.1948, 0.2279, 0.9927], ["Cl", "2a", 0.5003, 0.994, 0.9758]], "relaxed_in": "r²SCAN+rVV10", "starting_structure": "a measured one from the Crystallography Open Database"}, "values": {"electron_mass_mₑ": 2.1, "electron_masses_by_direction_mₑ": {"along b": 1.4, "along [10−1]": 1.5, "at 6° from [101]": 20}, "electron_density_of_states_mass_mₑ": 4.7, "effective_density_of_conduction_states_at_300_K_per_cm3": 2.6e+20, "conduction_bottom_at": "zone-boundary point k = (0.5, 0, −0.5)", "distance_to_the_next_conduction_band_eV": 0.0, "hole_mass_mₑ": 3.7, "hole_masses_by_direction_mₑ": {"along b": 2.2, "at 4° from [10−1]": 3.6, "along [101]": 14}, "hole_density_of_states_mass_mₑ": 4.9, "effective_density_of_valence_states_at_300_K_per_cm3": 2.7e+20, "valence_top_at": "Γ", "distance_to_the_next_valence_band_eV": 0.06}, "ground_state": {"method": "r²SCAN+rVV10", "program": "dft", "energy_above_hull_meV_per_atom": 14, "magnetic_order": "none"}, "notes_on_the_results": {"on_the_method": {"known_error": "We have no test on crystals of molecules or on bands as narrow as its holes', whose masses depend strongly on the functional, and whose real carriers often hop as small polarons."}}, "run_times": {"this_property": ["r²SCAN+rVV10 single point with band energies, 7 runs (42 atoms, 18 k-points): from 12 s (bands at 1 k-point) to 2.5 min (bands at 320 k-points) on 16 vCPUs (Intel Xeon), summing to 9.2 min.", "BoltzTraP2, band interpolation and Boltzmann transport (42 atoms, 6 bands, 732 irreducible k-points): 17 s on 4 vCPUs (AMD EPYC).", "Together these used 2.5 vCPU-hours."]}}